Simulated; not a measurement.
{"formula": "SrNiRhGe2", "space_group": "I-4m2", "property": "electric field gradients and quadrupole couplings", "method": {"name": "r²SCAN", "program": "our DFT code", "known_error": "In our tests on 74 crystals, none a known magnet or with a U, 83 quadrupole couplings lay typically 10% from the measured ones, but small ones can be far off, and in four salts with nearly degenerate d orbitals Fe's Mössbauer splittings were mostly 1.6 to 3 times too large."}, "notes": ["The gradients are for atoms at rest. Vzz is the tensor's principal value of largest size. A coupling is the size of eQVzz/h, for the isotope's tabulated quadrupole moment Q (Stone, IAEA, INDC(NDS)-0833, 2021).", "The gradient at Ni is less sure than the known error says. In our repeats of gradients over 0.3 × 10²¹ V/m² that passed our other checks, our DFT code's and VASP's sizes differed by over a quarter at 17 of 48 sites of Ni and 12 of 44 of Ir, against 4% of all others.", "The gradients are those of the magnetic state, whose order, uneven filling of the orbitals or slight distortion can give a site a gradient or an asymmetry that the structure's symmetry forbids. Where it makes a site's atoms differ, the largest is given. An NQR line leaves out the hyperfine field of that order, which would split it."], "caution": "Some of these results are doubtful; see the notes after them.", "values": {"sites": {"Sr": {"Vzz_1e21_V_per_m2": -3.08, "asymmetry": 0.0, "isotope": "87Sr", "quadrupole_coupling_size_MHz": 22.7, "highest_NQR_line_MHz": 3.79}, "Ni": {"Vzz_1e21_V_per_m2": -2.04, "asymmetry": 0.0, "isotope": "61Ni", "quadrupole_coupling_size_MHz": 7.99, "highest_NQR_line_MHz": 4.0}, "Rh": {"Vzz_1e21_V_per_m2": -3.03, "asymmetry": 0.0}, "Ge": {"Vzz_1e21_V_per_m2": 7.44, "asymmetry": 0.54, "Vzz_axis": "along c", "isotope": "73Ge", "quadrupole_coupling_size_MHz": 35.3, "highest_NQR_line_MHz": 5.74}}}, "structure": {"cell": {"a": 4.142, "c": 10.789}, "sites": [["Sr", "2a", 0, 0, 0], ["Ni", "2c", 0, 0.5, 0.25], ["Rh", "2d", 0, 0.5, 0.75], ["Ge", "4e", 0, 0, 0.3657]], "relaxed_in": "r²SCAN", "starting_structure": "a calculated one from the Open Quantum Materials Database"}, "ground_state": {"method": "r²SCAN", "program": "our DFT code", "energy_above_hull_meV_per_atom": 47, "magnetic_order": "antiferromagnetic", "kind_of_order_is_decided_in_this_method": false}, "notes_on_the_results": {"notes": ["By Löwdin's projections, Ge's p orbital along the axis of Vzz holds 0.89 electrons, and the two across it 1.03 each on average. These counts move charge from anions to cations, so they compare only between sites with like neighbours, and to about 0.03 electron. In our tests an imbalance of under 0.2 electron followed the gradient poorly.", "At Sr, Ni and Rh, a coarser mesh of k-points may change the gradient by up to a quarter, or by 0.04 × 10²¹ V/m² where it is small.", "The remaining notes are on the crystal's structure and ground state.", "The magnetic order is undecided, since the lowest states are too close to rank with confidence. DFT often gives a metal weak moments that the real one lacks, so this one's may not be real."]}, "run_times": {"this_property": ["Our DFT code, r²SCAN single point with electric field gradients, 2 runs (10 atoms, spin-polarised): 35 s (968 k-points) and 59 s (2,250 k-points) on 16 vCPUs (AMD EPYC).", "Our DFT code, r²SCAN single point (10 atoms, 486 k-points, spin-polarised): 30 s on 16 vCPUs (AMD EPYC).", "Together these used 33 vCPU-minutes."]}}